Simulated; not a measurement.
{"series": "Ions by the loss of OiPr from MH2(OiPr), in the gas", "what_changes": "the central atom, M", "about": "These values are gathered from the members' own records, and the series may have further members that aren't given here. A pair of members is compared in the methods that have both. The methods disagree on it if two put it in opposite orders, each by more than any stated margin, and it's otherwise too close to tell if one is within that margin. Signs are counted likewise. A percentage is null where the mean size is within the margin. Agreement between methods doesn't show that they're right.", "quantities": [{"quantity": "the threshold at 0 K of dissociative attachment, with the electron on what is lost, in eV", "methods_and_checks": ["A threshold is the least energy that an electron has to bring for the parts at rest, with no barrier or resonance calculated, and a negative one means that the step gives out energy. Single points in PySCF, in a triple-zeta basis with diffuse functions (quadruple zeta for CCSD(T)), on ωB97X-D3(BJ) structures, with a shared spin–orbit shift and, unless the value is vertical, zero-point energy. A member may never have been made. Each ion has the lowest form that any start reached. Other isomers weren't searched for, and may lie lower. Thresholds of attachment aren't checked against measurements."], "members": [{"member": "e⁻ + BH2(OiPr) → BH2 + OiPr⁻", "ωB97M-V": 4.37, "PBE0-D3(BJ)": 4.25, "r²SCAN-D4": 4.08, "B2GP-PLYP-D3(BJ)": 4.26, "CCSD(T)": 4.28}, {"member": "e⁻ + AlH2(OiPr) → AlH2 + OiPr⁻", "ωB97M-V": 3.32, "PBE0-D3(BJ)": 3.1, "r²SCAN-D4": 3.06, "B2GP-PLYP-D3(BJ)": 3.27, "CCSD(T)": 3.27}, {"member": "e⁻ + GaH2(OiPr) → GaH2 + OiPr⁻", "ωB97M-V": 2.31, "PBE0-D3(BJ)": 2.26, "r²SCAN-D4": 2.21, "B2GP-PLYP-D3(BJ)": 2.41, "CCSD(T)": 2.4}, {"member": "e⁻ + InH2(OiPr) → InH2 + OiPr⁻", "ωB97M-V": 1.66, "PBE0-D3(BJ)": 1.58, "r²SCAN-D4": 1.53, "B2GP-PLYP-D3(BJ)": 1.71, "CCSD(T)": 1.71}, {"member": "e⁻ + SiH2(OiPr) → SiH2 + OiPr⁻", "ωB97M-V": 1.91, "PBE0-D3(BJ)": 2.18, "r²SCAN-D4": 2.25, "B2GP-PLYP-D3(BJ)": 2.11, "CCSD(T)": 1.98}, {"member": "e⁻ + PH2(OiPr) → PH2 + OiPr⁻", "ωB97M-V": 1.71, "PBE0-D3(BJ)": 1.6, "r²SCAN-D4": 1.44, "B2GP-PLYP-D3(BJ)": 1.61, "CCSD(T)": 1.61}, {"member": "e⁻ + AsH2(OiPr) → AsH2 + OiPr⁻", "ωB97M-V": 1.1, "PBE0-D3(BJ)": 1.09, "r²SCAN-D4": 0.97, "B2GP-PLYP-D3(BJ)": 1.12, "CCSD(T)": 1.09}, {"member": "e⁻ + SbH2(OiPr) → SbH2 + OiPr⁻", "ωB97M-V": 1.0, "PBE0-D3(BJ)": 0.99, "r²SCAN-D4": 0.89, "B2GP-PLYP-D3(BJ)": 1.04, "CCSD(T)": 1.03}], "agreement": {"margin": 0.05, "all methods": {"on_each_member's_sign": {"agree": 8, "disagree": 0}, "on_each_pair's_order": {"agree": 26, "disagree": 0, "too_close_to_tell": 2}}, "PBE0-D3(BJ) against ωB97M-V": {"on_each_member's_sign": {"agree": 8, "disagree": 0}, "on_each_pair's_order": {"agree": 27, "disagree": 0, "too_close_to_tell": 1}, "mean_difference": -0.0412, "mean_absolute_difference_as_percent_of_the_mean_size": 5.0, "mean_absolute_difference_in_changes_between_members_as_percent_of_their_mean_size": 11.7}, "r²SCAN-D4 against ωB97M-V": {"on_each_member's_sign": {"agree": 8, "disagree": 0}, "on_each_pair's_order": {"agree": 26, "disagree": 0, "too_close_to_tell": 2}, "mean_difference": -0.119, "mean_absolute_difference_as_percent_of_the_mean_size": 9.4, "mean_absolute_difference_in_changes_between_members_as_percent_of_their_mean_size": 15.5}, "B2GP-PLYP-D3(BJ) against ωB97M-V": {"on_each_member's_sign": {"agree": 8, "disagree": 0}, "on_each_pair's_order": {"agree": 27, "disagree": 0, "too_close_to_tell": 1}, "mean_difference": 0.0188, "mean_absolute_difference_as_percent_of_the_mean_size": 3.9, "mean_absolute_difference_in_changes_between_members_as_percent_of_their_mean_size": 9.5}, "CCSD(T) against ωB97M-V": {"on_each_member's_sign": {"agree": 8, "disagree": 0}, "on_each_pair's_order": {"agree": 27, "disagree": 0, "too_close_to_tell": 1}, "mean_difference": -0.00125, "mean_absolute_difference_as_percent_of_the_mean_size": 2.8, "mean_absolute_difference_in_changes_between_members_as_percent_of_their_mean_size": 6.7}}}, {"quantity": "the threshold at 0 K of dissociative ionisation, in eV", "methods_and_checks": ["A threshold is the least energy that an electron has to bring for the parts at rest, with no barrier or resonance calculated, and a negative one means that the step gives out energy. Single points in PySCF, in a triple-zeta basis with diffuse functions (quadruple zeta for CCSD(T)), on ωB97X-D3(BJ) structures, with a shared spin–orbit shift and, unless the value is vertical, zero-point energy. A member may never have been made. Each ion has the lowest form that any start reached. Other isomers weren't searched for, and may lie lower. The check that follows covers only the members that are marked as within it. On 16 measured thresholds of dissociative ionisation (of halomethanes, three hydrides and three carbonyls), ωB97M-V is off by a mean of 0.25 eV (2.1%), which passes the limit of 3% that was set beforehand, as do its trends."], "members": [{"member": "e⁻ + BH2(OiPr) → BH2⁺ + OiPr + 2 e⁻", "ωB97M-V": 14.25, "PBE0-D3(BJ)": 14.3, "r²SCAN-D4": 14.3, "B2GP-PLYP-D3(BJ)": 14.25, "CCSD(T)": 14.32}, {"member": "e⁻ + AlH2(OiPr) → AlH2⁺ + OiPr + 2 e⁻", "ωB97M-V": 12.01, "PBE0-D3(BJ)": 11.94, "r²SCAN-D4": 12.01, "B2GP-PLYP-D3(BJ)": 12.1, "CCSD(T)": 12.19}, {"member": "e⁻ + GaH2(OiPr) → GaH2⁺ + OiPr + 2 e⁻", "ωB97M-V": 10.99, "PBE0-D3(BJ)": 10.93, "r²SCAN-D4": 11.05, "B2GP-PLYP-D3(BJ)": 11.13, "CCSD(T)": 11.23}, {"member": "e⁻ + InH2(OiPr) → InH2⁺ + OiPr + 2 e⁻", "ωB97M-V": 10.04, "PBE0-D3(BJ)": 9.92, "r²SCAN-D4": 10.0, "B2GP-PLYP-D3(BJ)": 10.13, "CCSD(T)": 10.21}, {"member": "e⁻ + SiH2(OiPr) → SiH2⁺ + OiPr + 2 e⁻", "ωB97M-V": 12.68, "PBE0-D3(BJ)": 12.74, "r²SCAN-D4": 12.79, "B2GP-PLYP-D3(BJ)": 12.79, "CCSD(T)": 12.91}, {"member": "e⁻ + PH2(OiPr) → PH2⁺ + OiPr + 2 e⁻", "ωB97M-V": 13.11, "PBE0-D3(BJ)": 13.22, "r²SCAN-D4": 13.27, "B2GP-PLYP-D3(BJ)": 13.18, "CCSD(T)": 13.23}, {"member": "e⁻ + AsH2(OiPr) → AsH2⁺ + OiPr + 2 e⁻", "ωB97M-V": 12.13, "PBE0-D3(BJ)": 12.2, "r²SCAN-D4": 12.3, "B2GP-PLYP-D3(BJ)": 12.24, "CCSD(T)": 12.27}, {"member": "e⁻ + SbH2(OiPr) → SbH2⁺ + OiPr + 2 e⁻", "ωB97M-V": 11.35, "PBE0-D3(BJ)": 11.35, "r²SCAN-D4": 11.44, "B2GP-PLYP-D3(BJ)": 11.43, "CCSD(T)": 11.45}], "agreement": {"margin": 0.05, "all methods": {"on_each_member's_sign": {"agree": 8, "disagree": 0}, "on_each_pair's_order": {"agree": 28, "disagree": 0}}, "PBE0-D3(BJ) against ωB97M-V": {"on_each_member's_sign": {"agree": 8, "disagree": 0}, "on_each_pair's_order": {"agree": 28, "disagree": 0}, "mean_difference": 0.005, "mean_absolute_difference_as_percent_of_the_mean_size": 0.6, "mean_absolute_difference_in_changes_between_members_as_percent_of_their_mean_size": 6.2}, "r²SCAN-D4 against ωB97M-V": {"on_each_member's_sign": {"agree": 8, "disagree": 0}, "on_each_pair's_order": {"agree": 28, "disagree": 0}, "mean_difference": 0.075, "mean_absolute_difference_as_percent_of_the_mean_size": 0.7, "mean_absolute_difference_in_changes_between_members_as_percent_of_their_mean_size": 5.6}, "B2GP-PLYP-D3(BJ) against ωB97M-V": {"on_each_member's_sign": {"agree": 8, "disagree": 0}, "on_each_pair's_order": {"agree": 28, "disagree": 0}, "mean_difference": 0.0863, "mean_absolute_difference_as_percent_of_the_mean_size": 0.7, "mean_absolute_difference_in_changes_between_members_as_percent_of_their_mean_size": 2.9}, "CCSD(T) against ωB97M-V": {"on_each_member's_sign": {"agree": 8, "disagree": 0}, "on_each_pair's_order": {"agree": 28, "disagree": 0}, "mean_difference": 0.156, "mean_absolute_difference_as_percent_of_the_mean_size": 1.3, "mean_absolute_difference_in_changes_between_members_as_percent_of_their_mean_size": 4.6}}}, {"quantity": "the threshold at 0 K of dissociative attachment, with the electron on what remains, in eV", "methods_and_checks": ["A threshold is the least energy that an electron has to bring for the parts at rest, with no barrier or resonance calculated, and a negative one means that the step gives out energy. Single points in PySCF, in a triple-zeta basis with diffuse functions (quadruple zeta for CCSD(T)), on ωB97X-D3(BJ) structures, with a shared spin–orbit shift and, unless the value is vertical, zero-point energy. A member may never have been made. Each ion has the lowest form that any start reached. Other isomers weren't searched for, and may lie lower. Thresholds of attachment aren't checked against measurements."], "members": [{"member": "e⁻ + BH2(OiPr) → BH2⁻ + OiPr", "note": "The singlet of BH2⁻ lies too close to its triplet to be sure of its spin.", "ωB97M-V": 5.82, "PBE0-D3(BJ)": 5.47, "r²SCAN-D4": 5.27, "B2GP-PLYP-D3(BJ)": 5.89, "CCSD(T)": 5.85}, {"member": "e⁻ + AlH2(OiPr) → AlH2⁻ + OiPr", "ωB97M-V": 3.93, "PBE0-D3(BJ)": 3.73, "r²SCAN-D4": 3.8, "B2GP-PLYP-D3(BJ)": 4.12, "CCSD(T)": 3.98}, {"member": "e⁻ + GaH2(OiPr) → GaH2⁻ + OiPr", "ωB97M-V": 2.85, "PBE0-D3(BJ)": 2.77, "r²SCAN-D4": 2.78, "B2GP-PLYP-D3(BJ)": 3.11, "CCSD(T)": 3.04}, {"member": "e⁻ + InH2(OiPr) → InH2⁻ + OiPr", "ωB97M-V": 2.02, "PBE0-D3(BJ)": 1.89, "r²SCAN-D4": 1.89, "B2GP-PLYP-D3(BJ)": 2.16, "CCSD(T)": 2.12}, {"member": "e⁻ + SiH2(OiPr) → SiH2⁻ + OiPr", "ωB97M-V": 2.66, "PBE0-D3(BJ)": 2.57, "r²SCAN-D4": 2.54, "B2GP-PLYP-D3(BJ)": 2.86, "CCSD(T)": 2.74}, {"member": "e⁻ + PH2(OiPr) → PH2⁻ + OiPr", "ωB97M-V": 2.2, "PBE0-D3(BJ)": 2.08, "r²SCAN-D4": 1.98, "B2GP-PLYP-D3(BJ)": 2.28, "CCSD(T)": 2.22}, {"member": "e⁻ + AsH2(OiPr) → AsH2⁻ + OiPr", "ωB97M-V": 1.63, "PBE0-D3(BJ)": 1.55, "r²SCAN-D4": 1.47, "B2GP-PLYP-D3(BJ)": 1.77, "CCSD(T)": 1.7}, {"member": "e⁻ + SbH2(OiPr) → SbH2⁻ + OiPr", "ωB97M-V": 1.4, "PBE0-D3(BJ)": 1.31, "r²SCAN-D4": 1.29, "B2GP-PLYP-D3(BJ)": 1.57, "CCSD(T)": 1.53}], "agreement": {"margin": 0.05, "all methods": {"on_each_member's_sign": {"agree": 8, "disagree": 0}, "on_each_pair's_order": {"agree": 28, "disagree": 0}}, "PBE0-D3(BJ) against ωB97M-V": {"on_each_member's_sign": {"agree": 8, "disagree": 0}, "on_each_pair's_order": {"agree": 28, "disagree": 0}, "mean_difference": -0.143, "mean_absolute_difference_as_percent_of_the_mean_size": 5.1, "mean_absolute_difference_in_changes_between_members_as_percent_of_their_mean_size": 5.8}, "r²SCAN-D4 against ωB97M-V": {"on_each_member's_sign": {"agree": 8, "disagree": 0}, "on_each_pair's_order": {"agree": 28, "disagree": 0}, "mean_difference": -0.186, "mean_absolute_difference_as_percent_of_the_mean_size": 6.6, "mean_absolute_difference_in_changes_between_members_as_percent_of_their_mean_size": 8.9}, "B2GP-PLYP-D3(BJ) against ωB97M-V": {"on_each_member's_sign": {"agree": 8, "disagree": 0}, "on_each_pair's_order": {"agree": 28, "disagree": 0}, "mean_difference": 0.156, "mean_absolute_difference_as_percent_of_the_mean_size": 5.6, "mean_absolute_difference_in_changes_between_members_as_percent_of_their_mean_size": 4.6}, "CCSD(T) against ωB97M-V": {"on_each_member's_sign": {"agree": 8, "disagree": 0}, "on_each_pair's_order": {"agree": 28, "disagree": 0}, "mean_difference": 0.0837, "mean_absolute_difference_as_percent_of_the_mean_size": 3.0, "mean_absolute_difference_in_changes_between_members_as_percent_of_their_mean_size": 4.1}}}]}